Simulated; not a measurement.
{"formula": "Pt3B2", "space_group": "R-3c", "property": "surface energy and work function", "of": {"face": "(1 0 -1 1)", "termination": "Pt, with B at 0.36 Å beneath it as cut"}, "method": {"name": "r²SCAN on a slab", "program": "dft", "known_error": "In our r²SCAN tests, work functions were 0.2 eV too low on average and up to 0.7 (37 faces of 16 crystals), and five elements' mean surface energies within 21% of measurement; compounds' are untested."}, "notes": ["The surface stress is rough: in our test on one face of a metal, it went from 0.8 to 1.9 N/m with the mesh and the thickness.", "The cut breaks 23.0 Pt–B (2.16 to 2.27 Å) and 19.2 Pt–Pt (2.79 to 2.85 Å) bonds per nm², for the two new faces together.", "The slab is bare and stoichiometric. A learned potential (PET-OMat) chose its cut and starting positions, from which r²SCAN relaxed it. A reconstruction may have been missed, and no other thickness was tried.", "The values leave out spin–orbit coupling."], "values": {"surface_energy_J_per_m2": 1.87, "work_function_eV": 5.4, "tensile_surface_stress_averaged_over_directions_N_per_m": 2.1, "outer_atoms_move_out_from_slab_middle_A": {"Pt": -0.5}}, "structure": {"cell": {"a": 5.91, "c": 12.185}, "sites": [["Pt", "18e", 0.3245, 0, 0.25], ["B", "12c", 0, 0, 0.1509]], "relaxed_in": "r²SCAN", "starting_structure": "a calculated one from the Alexandria database", "slab": {"atoms": 30, "thickness_A": 14.2, "surface_cell": {"a": 5.3, "b": 5.3, "gamma": 112.3}}}, "ground_state": {"method": "r²SCAN", "program": "dft", "energy_above_hull_meV_per_atom": 10, "magnetic_order": "none"}, "notes_on_the_results": {"notes": ["Relaxing forms new Pt–B bonds of 2.23 Å in place of severed ones."]}, "run_times": {"this_property": ["The learned potential PET-OMat, first guess at the structure, which DFT may not use (10 atoms): 13 s on 4 vCPUs (Intel Xeon).", "The learned potential PET-OMat, screening and relaxations of candidate slabs, 3 runs (at most 112 atoms): from 53 s (1 face) to 3.0 min (13 faces) on 16 vCPUs, summing to 4.8 min.", "r²SCAN relaxation in a fixed cell (30 atoms, 49 k-points, cell with vacuum, 5 steps): 22 s on 16 vCPUs (AMD EPYC).", "r²SCAN single point, 2 runs: 28 s (10 atoms, 1,870 k-points) and 30 s (30 atoms, 110 k-points, cell with vacuum) on 16 vCPUs (AMD EPYC).", "r²SCAN single point (10 atoms, 1,600 k-points): 41 s on 4 vCPUs (Intel Xeon 6975P-C).", "r²SCAN relaxation in a fixed cell, 2 runs (30 atoms, 49 k-points, cell with vacuum): 22 s (5 steps) and 74 s (7 steps) on 16 vCPUs (Intel Xeon).", "r²SCAN single point, 3 runs: from 23 s (10 atoms, 1,694 k-points) to 34 s (30 atoms, 121 k-points, cell with vacuum) on 16 vCPUs, summing to 86 s.", "Together these used 2.5 vCPU-hours.", "These runs were for 3 cuts of its faces together."]}}